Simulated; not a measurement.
{"material": "amorphous In₈₅Si₈Ga₇ oxide", "family": "amorphous oxide semiconductors", "design": {"base": "In", "second": "Si", "second_percent": 8, "third": "Ga", "third_percent": 7, "fourth": null, "fourth_percent": 0}, "nominal_atomic_percent": {"Ga": 2.76, "In": 33.46, "O": 60.63, "Si": 3.15}, "method": "The learned potential PET-MAD-S 1.6 cooled 6 melts of about 100 atoms (starting temperature 3000 to 3600 K) at 67 to 80 K/ps, with its pressure corrected to DFT's, to 45% of their starting temperature, and then to 300 K in a few ps. r²SCAN+rVV10 then relaxed each glass's atoms and volume at 0 K. Springs kept the hot anions from pairing. So fast a quench leaves more disorder than a real glass has, and the composition may really crystallise or unmix. VASP then calculated the cells in r²SCAN+rVV10 at one k-point, without spin. A cell counts as relaxed if no force is over 0.15 eV/Å. A learned potential proposes how the ions follow a strain or a field, and directions in which it slides are pinned. That can leave one cell's modulus a fifth too high. The moduli are Voigt's averages, an upper bound. Neighbours are counted within 1.32 times the cation's usual distance to its three nearest anions, and their means are over the cations. The mean bond length averages each kind of bond's median. The formation energy is from the elements' crystals and molecules, whose runs had their own cutoff and k-meshes, with no correction. The electrons' responses are plain r²SCAN's. ε∞ is from our DFT code, by perturbation theory on a 3×3×3 mesh, with the cells as VASP had relaxed them. The ions' part of κ is VASP's, with Born charges from a finite field at one k-point. The spectrum is VASP's, of independent electrons on a 3×3×3 mesh, with the empty bands raised by HSE06's shift. Tauc's line is fitted where α is 30,000 to 200,000 per cm, and no gap is given where it ends well below the cells' lowest transitions. The index is at 633 nm, from our DFT code's ε∞, with that spectrum's dispersion.", "check_against_measurements": {"summary": "Against measurements on dense films and bulk glasses of oxides and oxynitrides, this method's mean error, and its root-mean-square error in a change, were: density 1% low and 5% (45 cases); Young's modulus 18% low and 21% (29 cases); index 1% high and 3% (34 cases); dielectric constant κ 3% low and 37% (76 cases); Tauc gap 13% low and 23% (31 cases, and 1 with no value). Over amorphous materials of all sorts, they were 1% high and 2% for 50 bond lengths, and 1% high and 13% for 53 coordination numbers. No formation energy or thermal conductivity was compared. Those cases had ε∞ from VASP's finite field at one k-point, so the index and κ with our DFT code's ε∞ haven't been compared with measurements.", "properties": {"density": {"bar": "met", "least_change_taken_as_resolved": "12%"}, "Young's modulus": {"bar": "missed, with an error in a change of 21% (23% among films), against a bar of 11% and 64% for predicting no change", "least_change_taken_as_resolved": "26%"}, "refractive index": {"bar": "missed, with an error in a change of 4.1% among films, against a bar of 3.5% and 19% for predicting no change", "least_change_taken_as_resolved": "7%"}, "dielectric constant κ": {"bar": "missed, with an error in a change of 37% (45% among films), against a bar of 15% and 90% for predicting no change", "least_change_taken_as_resolved": "57%"}, "mean bond length": {"bar": "missed, with an error in a change of 2.7% among films, against a bar of 2% and 22% for predicting no change", "least_change_taken_as_resolved": "4%"}, "mean coordination number": {"bar": "missed, with an error in a change of 13% (15% among films), against a bar of 10% and 69% for predicting no change", "least_change_taken_as_resolved": "17%"}}}, "density_g_per_cm3": {"mean": 6.489, "standard_error": 0.064, "cells": 6}, "youngs_modulus_gpa": {"mean": 106.781, "standard_error": 4.79, "cells": 6}, "refractive_index": {"mean": 2.14, "standard_error": 0.009, "cells": 4}, "static_dielectric_constant": {"mean": 15.152, "standard_error": 0.216, "cells": 4}, "mean_coordination": {"mean": 5.447, "standard_error": 0.063, "cells": 6}, "mean_bond_length_angstrom": {"mean": 2.116, "standard_error": 0.005, "cells": 6}, "formation_energy_ev_per_atom": {"mean": -1.908, "standard_error": 0.008, "cells": 6}, "reuss_lower_bound_on_youngs_modulus_gpa": 93.566, "neighbours": {"Ga": {"O": {"number": 4.75, "median_distance_angstrom": 1.905}}, "In": {"O": {"number": 5.635, "median_distance_angstrom": 2.162}}, "O": {"Ga": {"number": 0.21, "median_distance_angstrom": 1.905}, "In": {"number": 3.113, "median_distance_angstrom": 2.162}, "Si": {"number": 0.213, "median_distance_angstrom": 1.641}}, "Si": {"O": {"number": 4.053, "median_distance_angstrom": 1.641}}}, "notes_on_the_results": {"remarks": ["HSE06's highest filled and lowest empty levels at Γ, which may be a defect's, lie 1.97, 2.26, 1.96, 2.24 eV apart in the cells. It puts the six levels on each side of the gap 1.08 eV further apart, on average, than r²SCAN does.", "No Tauc gap is given, since the fitted line ends below the cells' lowest transitions.", "The cells' own indices are 2.160, 2.130, 2.148, 2.122, and those cells' mean density is 6.544 g/cm³."]}, "run_times": ["r²SCAN response to a field in our DFT code, 4 runs (99 atoms): 26 to 31 s each on one H100."]}